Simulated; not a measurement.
{"formula": "Mg3TiAu4", "space_group": "Pmmm", "property": "magnetic moments under pressure", "method": {"name": "r²SCAN, from cells of slightly less and more volume with the shape and atoms relaxed, at 0 K", "program": "dft", "known_error": "In our tests of r²SCAN on three strongly magnetic metals, the net moment's fall with pressure was within 12% of the measured one in two of them, but three times too small in YFe₂, and in 29 crystals whose d ln m/d ln V was 1 or more, another meta-GGA found no magnetic order in half, and typically differed by a factor of two in the rest."}, "notes": ["The values leave out spin–orbit coupling.", "The remaining notes are on the crystal's structure and ground state.", "r²SCAN can give a metal moments that are too large, or that the real one lacks, and can choose the wrong order."], "caution": "The crystal's structure or ground state is in some doubt; see the notes after the results.", "structure": {"cell": {"a": 3.175, "b": 6.398, "c": 13.683}, "sites": [["Mg", "2m", 0, 0.2435, 0], ["Mg", "4u", 0, 0.2594, 0.2497], ["Ti", "2n", 0, 0.2263, 0.5], ["Au", "2s", 0.5, 0, 0.1282], ["Au", "2s", 0.5, 0, 0.3676], ["Au", "2t", 0.5, 0.5, 0.1194], ["Au", "2t", 0.5, 0.5, 0.386]], "relaxed_in": "r²SCAN", "starting_structure": "a calculated one from the Alexandria database"}, "values": {"log_moment_slope_with_log_volume": 0.58, "hydrostatic_bulk_modulus_GPa": 102}, "ground_state": {"method": "r²SCAN", "program": "dft", "energy_above_hull_meV_per_atom": 15, "magnetic_order": "antiferromagnetic", "kind_of_order_is_decided_in_this_method": false}, "notes_on_the_results": {"notes": ["With 2% less and more volume (steps of 0.02 in ln V), and the shape and atoms relaxed, in the same magnetic order, the pressure changes by +2.15 and −1.94 GPa, which is a bulk modulus of 102 GPa. Each 1% of volume changes a by 0.38%, b by 0.30% and c by 0.32%.", "The integral of the spin density's size, which is 0.14 μB per atom, changes by −1.11% when squeezed and by +1.20% when stretched, so d ln m/d ln V is 0.58.", "The remaining notes are on the crystal's structure and ground state.", "The crystal's relaxation began in space group P4/mmm with 8 atoms in the primitive cell, and didn't keep that symmetry.", "The magnetic order is undecided, since the lowest states are too close to rank with confidence.", "Against the structure on which the magnetic orders were first compared, the lowest one's relaxation shifts atoms by up to 0.15 Å."]}, "run_times": {"this_property": ["r²SCAN relaxation in a fixed cell, 8 runs (32 atoms, 156 k-points, spin-polarised): from 1.8 min (1 step) to 3.5 min (4 steps) on 16 vCPUs (AMD EPYC), summing to 20 min."]}}